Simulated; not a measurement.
{"formula": "AlAs", "space_group": "F-43m", "property": "the electronic permittivity and Born charges in a chosen functional, on the same structure", "method": {"name": "the electrons' response, starting from the crystal as relaxed in r²SCAN", "program": "our DFT code", "settings": {"functional": "pbesol"}, "run_in": "PBEsol", "as_run": ["Our DFT code calculated the response to a field by perturbation theory in PBEsol, on the structure from r²SCAN."], "by_quantity": ["birefringence: PBEsol, on the structure from r²SCAN, of the electrons alone, at long wavelengths; in size", "electronic permittivity: PBEsol, on the structure from r²SCAN", "refractive index: PBEsol, on the structure from r²SCAN, of the electrons alone, at long wavelengths"], "in_general": "Perturbation theory in the chosen functional, with no U, gives the electrons' response to a uniform field, with local fields and exchange and correlation. The structure and magnetic order stay the ground state's, so a difference between functionals is the electrons' alone. Against about 20 crystals' measurements, the mean permittivity in PBEsol was typically 10% high, in r²SCAN 4% high and in HSE06 2% off, more at narrow gaps. Our DFT code, or in a repeat VASP, gives the permittivity and the Born charges, and our own scripts impose the crystal's symmetry and the charges' sum rule, and take square roots for the indices."}, "notes": ["Our DFT code calculated the response to a field by perturbation theory in PBEsol, on the structure from r²SCAN."], "structure": {"cell": {"a": 5.678}, "sites": [["Al", "4a", 0, 0, 0], ["As", "4c", 0.25, 0.25, 0.25]], "relaxed_in": "r²SCAN", "starting_structure": "a measured one from the Crystallography Open Database"}, "values": {"electronic_permittivity_in_PBEsol": 9.53, "refractive_index_in_PBEsol": 3.087, "birefringence_in_PBEsol": 0}, "notes_on_the_results": {"notes": ["Electronic permittivity ε∞, with the ions held: 9.53. Well below the gap and above the vibrations, the mean gives a refractive index of 3.087.", "Born charges in e, as means over directions: Al +2.16, As −2.16."]}, "run_times": {"this_calculation": ["Our DFT code, PBEsol single point (2 atoms, 7×7×7 k-mesh): 1 s on 4 vCPUs (Intel Xeon).", "Our DFT code, PBEsol DFPT permittivity and Born charges with their ground state (2 atoms, 7×7×7 k-mesh, 10×10×10 non-uniform k-mesh for the field's response in a reduced basis): 20 s on 4 vCPUs (Intel Xeon).", "Together these used 84 vCPU-seconds."]}}